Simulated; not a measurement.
{"formula": "N2O4", "space_group": "P-1", "property": "Seebeck coefficient against doping and temperature", "of": {"carriers": "holes"}, "method": {"name": "Boltzmann equation at a constant relaxation time, on r²SCAN's bands with spin–orbit coupling and without rVV10", "program": "The DFT code and BoltzTraP2 26.3.1", "known_error": "In our only tests with gaps over 1 eV in r²SCAN, on three oxides and TiCoSb, whose gaps reach 2.2 eV, it fell short of all 14 measured coefficients, typically by a third."}, "notes": ["BoltzTraP2 interpolated the bands from 687 k-points that symmetry leaves distinct, and misses further points near the edges by about 1 meV.", "Each mass is that of one parabolic band with as many holes and the same conductivity or Seebeck coefficient.", "While one sign of carrier conducts, the coefficient depends on how the relaxation time changes with energy, and not on its length. The second set of values has scattering in proportion to the density of states, which in doped crystals missed measurements by more, nearly always falling short, and sometimes had the wrong sign.", "Doping only moves the Fermi level in the static crystal's bands, which is crude at 10²¹ per cm³. Phonon drag and polarons are left out, and whether the crystal can be so doped or so heated isn't calculated.", "The remaining notes are on the crystal's structure and ground state.", "In a crystal of molecules, the gap in r²SCAN+rVV10 was typically 35 to 45% narrower than by G₀W₀ in our tests."], "caution": "Some of these results are doubtful; see the notes after them.", "structure": {"cell": {"a": 3.908, "b": 3.916, "c": 5.077, "alpha": 98.52, "beta": 78.51, "gamma": 82.38}, "sites": [["N", "2i", 0.1129, 0.0257, 0.3324], ["O", "2i", 0.0422, 0.7478, 0.7517], ["O", "2i", 0.3805, 0.8238, 0.2458]], "relaxed_in": "r²SCAN+rVV10", "starting_structure": "a calculated one from the Alexandria database"}, "values": {"net_doping_per_cm3": [1e+18, 1e+19, 1e+20, 1e+21], "seebeck_coefficient_microvolt_per_K": {"300 K": [698, 500, 303, 117], "600 K": [768, 569, 371, 177], "900 K": [805, 607, 408, 212]}, "seebeck_coefficient_with_scattering_by_density_of_states_microvolt_per_K": {"300 K": [668, 470, 275, 102], "600 K": [743, 545, 347, 155], "900 K": [781, 583, 385, 189]}, "seebeck_coefficient_by_axis_microvolt_per_K": {"best conducting": {"300 K": [698, 499, 302, 117], "600 K": [767, 569, 371, 177], "900 K": [805, 607, 409, 212]}, "second": {"300 K": [707, 509, 312, 121], "600 K": [769, 570, 372, 175], "900 K": [801, 602, 404, 205]}, "third": {"300 K": [692, 494, 296, 111], "600 K": [769, 571, 374, 184], "900 K": [821, 623, 425, 232]}}, "conductivity_over_relaxation_time_1e18_per_ohm_m_s": {"300 K": [0.018, 0.18, 1.8, 16], "600 K": [0.016, 0.16, 1.6, 15], "900 K": [0.014, 0.14, 1.4, 14]}, "conductivity_over_relaxation_time_by_axis_1e18_per_ohm_m_s": {"best conducting": {"300 K": [0.048, 0.48, 4.7, 44], "600 K": [0.043, 0.43, 4.2, 41], "900 K": [0.039, 0.39, 3.9, 37]}, "second": {"300 K": [0.0045, 0.045, 0.45, 4.5], "600 K": [0.0043, 0.043, 0.43, 4.1], "900 K": [0.0038, 0.038, 0.38, 3.7]}, "third": {"300 K": [0.00077, 0.0077, 0.076, 0.66], "600 K": [0.00067, 0.0067, 0.067, 0.62], "900 K": [0.00063, 0.0063, 0.063, 0.61]}}, "fermi_level_below_the_valence_band_top_eV": {"300 K": [-0.15, -0.09, -0.03, 0.06], "600 K": [-0.35, -0.23, -0.11, 0.03], "900 K": [-0.57, -0.39, -0.21, -0.01]}, "conductivity_mass_in_electron_masses": {"300 K": [1.6, 1.6, 1.6, 1.7], "600 K": [1.8, 1.8, 1.8, 1.9], "900 K": [2.0, 2.0, 2.0, 2.0]}, "seebeck_mass_in_electron_masses": {"300 K": [4.9, 4.9, 4.8, 4.4], "600 K": [4.2, 4.2, 4.2, 3.9], "900 K": [3.7, 3.7, 3.7, 3.5]}, "highest_power_factor_over_relaxation_time_1e10_W_per_m_K2_s": {"300 K": 25, "600 K": 47, "900 K": 62}, "doping_at_that_power_factor_per_cm3": {"300 K": 5e+20, "600 K": 1e+21, "900 K": 1e+21}, "seebeck_coefficient_at_that_power_factor_microvolt_per_K": {"300 K": 164, "600 K": 177, "900 K": 212}, "gap_of_these_bands_eV": 2.77}, "ground_state": {"method": "r²SCAN+rVV10", "program": "dft", "energy_above_hull_meV_per_atom": 13, "magnetic_order": "none"}, "notes_on_the_results": {"notes": ["The bands have a gap of 2.77 eV, against a gap of 2.77 eV without spin–orbit coupling.", "Within 0.3 eV of their top, the valence bands have maxima at the zone-boundary point k = (0, 0, 0.5) (one valley). Here k is in the reciprocal axes of the conventional cell. Valleys with a barrier of under 15 meV between them count as one.", "The values without an axis are for grains of all orientations side by side. In so low a symmetry the axes are the conductivity's principal ones, which are found anew at each doping and temperature. It can conduct under 5% as well along the third as it does at best, so the coefficient there is of little use.", "The highest power factor is sought among the dopings of 10¹⁷ to 10²¹ per cm³ that give the coefficient the carriers' own sign, and leave the Fermi level within 0.5 eV of the gap. At 600 and 900 K it is still rising at one of those limits.", "The remaining notes are on the crystal's structure and ground state.", "The crystal's relaxation moved far from the starting structure.", "The crystal lies 13 meV per atom above another structure of this formula, a measured one (COD 2104473) in space group Im-3."]}, "run_times": {"this_property": ["r²SCAN single point, 2 runs (6 atoms): 3 s (144 k-points) and 7 s (560 k-points) on 4 vCPUs (Intel Xeon).", "r²SCAN single point with band energies, 3 runs (6 atoms, 144 k-points): from 3 s (bands at 38 k-points) to 8 s (bands at 412 k-points) on 4 vCPUs (Intel Xeon), summing to 16 s.", "r²SCAN+SOC single point with band energies, 3 runs (6 atoms, 144 k-points): from 16 s (bands at 136 k-points) to 19 s (bands at 305 k-points) on 16 vCPUs, summing to 53 s.", "BoltzTraP2, band interpolation and Boltzmann transport (6 atoms, 3 bands, 687 irreducible k-points): 21 s on 4 vCPUs (Intel Xeon).", "BoltzTraP2, band interpolation and search for valleys (6 atoms, 3 bands, 687 irreducible k-points): 18 s on 4 vCPUs (Intel Xeon).", "Together these used 18 vCPU-minutes."]}}